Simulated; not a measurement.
{"formula": "La4AuIn3", "space_group": "P4/mmm", "property": "magnetic moments under pressure", "method": {"name": "r²SCAN, from cells of slightly less and more volume with the shape and atoms relaxed, at 0 K", "program": "dft", "known_error": "In our tests of r²SCAN on three strongly magnetic metals, the net moment's fall with pressure was within 12% of the measured one in two of them, but three times too small in YFe₂, and in 29 crystals whose d ln m/d ln V was 1 or more, another meta-GGA found no magnetic order in half, and typically differed by a factor of two in the rest."}, "notes": ["The values leave out spin–orbit coupling."], "caution": "Some of these results are doubtful; see the notes after them.", "structure": {"cell": {"a": 3.749, "c": 17}, "sites": [["La", "2g", 0, 0, 0.1111], ["La", "2g", 0, 0, 0.3702], ["Au", "1c", 0.5, 0.5, 0], ["In", "1d", 0.5, 0.5, 0.5], ["In", "2h", 0.5, 0.5, 0.2403]], "relaxed_in": "r²SCAN", "starting_structure": "a calculated one from the Alexandria database"}, "values": {"log_moment_slope_with_log_volume": null, "hydrostatic_bulk_modulus_GPa": 52.4}, "ground_state": {"method": "r²SCAN", "program": "dft", "energy_above_hull_meV_per_atom": 37, "magnetic_order": "ferromagnetic", "kind_of_order_is_decided_in_this_method": false}, "notes_on_the_results": {"notes": ["With 2% less and more volume (steps of 0.02 in ln V), and the shape and atoms relaxed, in the same magnetic order, the pressure changes by +1.08 and −1.01 GPa, which is a bulk modulus of 52.4 GPa. Each 1% of volume changes a by 0.46% and c by 0.08%.", "The integral of the spin density's size, which is 0.08 μB per atom, changes by +1.46% when squeezed and by −5.29% when stretched. Those make no single slope, as where the spin state changes. The squeezed side alone gives a d ln m/d ln V of −0.73 and the stretched side −2.64, and neither counts as a result.", "The remaining notes are on the crystal's structure and ground state.", "The magnetic order is undecided, since the lowest states are too close to rank with confidence. DFT often gives a metal weak moments that the real one lacks, so this one's may not be real.", "The moments vanish in a run with spin–orbit coupling, so the magnetic order that is given may exist only without it."]}, "run_times": {"this_property": ["r²SCAN relaxation in a fixed cell, 7 runs (8 atoms, 507 k-points, spin-polarised): from 24 s (1 step) to 55 s (3 steps) on 16 vCPUs, summing to 4.2 min."]}}